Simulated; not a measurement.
{"formula": "Cs2NiRh2Se4", "space_group": "Fmmm", "property": "a calculation that gave no result", "of": {"calculation": "magnetocrystalline anisotropy", "settings": {"functional": "r2SCAN", "self-consistent": false}}, "method": {"name": "magnetocrystalline anisotropy, for the crystal as relaxed in r²SCAN+rVV10", "program": "dft"}, "notes": ["The remaining notes are on the crystal's structure and ground state.", "Without a U, the gap in r²SCAN+rVV10 of a compound with moments on an open d shell can be several times too narrow.", "r²SCAN+rVV10 can choose the wrong magnetic order, or give one to a crystal that really has none."], "caution": "The crystal's structure or ground state is in some doubt; see the notes after the results.", "structure": {"cell": {"a": 6.275, "b": 10.574, "c": 14.701}, "sites": [["Cs", "8i", 0, 0, 0.3424], ["Ni", "4a", 0, 0, 0], ["Rh", "8e", 0.25, 0.25, 0], ["Se", "16m", 0, 0.1595, 0.1096]], "relaxed_in": "r²SCAN+rVV10", "starting_structure": "a calculated one from the Open Quantum Materials Database"}, "ground_state": {"method": "r²SCAN+rVV10", "program": "dft", "energy_above_hull_meV_per_atom": 17, "magnetic_order": "antiferromagnetic"}, "notes_on_the_results": {"notes": ["The anisotropy is not settled, since the spins' response to spin–orbit coupling could not be solved in second variation. Self-consistent runs, which don't need that response, weren't made.", "The remaining notes are on the crystal's structure and ground state.", "The ground state leaves out spin–orbit coupling, which is strong on Rh, and can change or remove the moments, and with them the order and any gap."]}, "run_times": {"this_calculation": ["r²SCAN single point with force-theorem magnetic anisotropy, stopped by an error (18 atoms, 45 k-points, spin-polarised): 98 s on 16 vCPUs (Intel Xeon).", "r²SCAN single point (18 atoms, 45 k-points, spin-polarised): 3.1 min on 4 vCPUs (Intel Xeon).", "pymatgen, Ewald sums of magnetic dipoles: 1 s on 4 vCPUs (AMD EPYC).", "Together these used 38 vCPU-minutes."]}}